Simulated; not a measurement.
{"formula": "Zr2CoIrAs2", "space_group": "Pm", "property": "orbital make-up of the electronic states", "method": {"name": "r²SCAN, with Löwdin's projections of the states", "program": "our DFT code", "known_error": "In our tests on 61 crystals, our DFT code and VASP agreed within 0.05 eV on a centre and 1 point on a share nine times in ten, but another choice of orbitals often changes a share by 10 to 60% of itself, and typically moves a centre by 0.1 eV, or by 0.3 for an early metal's d and 0.7 for a metal's p."}, "notes": ["Our DFT code projects the states on free atoms' orbitals, made orthogonal by Löwdin's method, and our own script averages over energy, so counts and shares are approximate.", "A shell's centre is the mean energy of the middle 80% of its filled states, over all its element's atoms, and its marks are the means around their 10% and 90% points. Its count includes its share of the bonds, so a formally empty shell has one too.", "Energies are from the valence-band top, and states are counted down to −12 eV, or −17 for Zr 4d, As 4s and As 4p. A shell may have gaps between its marks, so its centre is a mean and needn't be a level. Weight in a distant band can pull a mark far out, and the centre too.", "The shares of the highest filled and the lowest empty state are means over any states that are degenerate with them. Those within 0.3 eV can differ, since a flatter band nearby can outweigh that state.", "The rest of the states lies in shells that aren't named, such as most elements' outer s, or in no orbital, as between the atoms. Most metals' empty p shells aren't projected on, so their neighbours' counts and shares take in part of that weight.", "These states are calculated without spin–orbit coupling, which would split Ir 5d.", "The remaining notes are on the crystal's structure and ground state.", "r²SCAN puts the magnetic metals Cr, Fe and Co too low in energy beside many of their compounds, so one that has been made can seem unstable, most of all where that element is among its competing phases.", "The gap in r²SCAN is typically 20 to 30% too narrow, by our tests."], "structure": {"cell": {"a": 7.327, "b": 4.216, "c": 13.997, "beta": 99.78}, "sites": [["Zr", "1a", 0, 0, 0], ["Zr", "1a", 0.2387, 0, 0.7501], ["Zr", "1a", 0.488, 0, 0.5035], ["Zr", "1a", 0.7461, 0, 0.2418], ["Zr", "1b", 0.0097, 0.5, 0.5059], ["Zr", "1b", 0.2449, 0.5, 0.2415], ["Zr", "1b", 0.5029, 0.5, 0.0057], ["Zr", "1b", 0.7641, 0.5, 0.7584], ["Co", "1a", 0.1851, 0, 0.5663], ["Co", "1a", 0.6884, 0, 0.0604], ["Co", "1a", 0.9402, 0, 0.8173], ["Co", "1b", 0.1855, 0.5, 0.0595], ["Ir", "1a", 0.4343, 0, 0.3108], ["Ir", "1b", 0.4382, 0.5, 0.8157], ["Ir", "1b", 0.6881, 0.5, 0.5671], ["Ir", "1b", 0.9361, 0.5, 0.3122], ["As", "1a", 0.1237, 0, 0.3805], ["As", "1a", 0.3707, 0, 0.1182], ["As", "1a", 0.6345, 0, 0.8802], ["As", "1a", 0.882, 0, 0.631], ["As", "1b", 0.1217, 0.5, 0.8798], ["As", "1b", 0.3674, 0.5, 0.6269], ["As", "1b", 0.6239, 0.5, 0.3766], ["As", "1b", 0.8737, 0.5, 0.1184]], "relaxed_in": "r²SCAN", "starting_structure": "a calculated one from the Open Quantum Materials Database"}, "values": {"filled_shells": {"Zr 4d": {"electrons_per_atom": 3.1, "centre_eV": -2.36, "lower_mark_eV": -6.3, "upper_mark_eV": -0.5}, "Co 3d": {"electrons_per_atom": 8.0, "centre_eV": -1.37, "lower_mark_eV": -3.0, "upper_mark_eV": -0.6}, "Ir 5d": {"electrons_per_atom": 8.0, "centre_eV": -2.9, "lower_mark_eV": -4.9, "upper_mark_eV": -1.3}, "As 4s": {"electrons_per_atom": 1.6, "centre_eV": -11.63, "lower_mark_eV": -12.1, "upper_mark_eV": -8.6}, "As 4p": {"electrons_per_atom": 3.7, "centre_eV": -3.82, "lower_mark_eV": -5.6, "upper_mark_eV": -0.9}}, "shares_within_0.3_eV_of_the_valence_band_top_percent": {"Zr 4d": 37, "Co 3d": 30, "As 4p": 15, "Ir 5d": 11, "the rest": 6}, "shares_within_0.3_eV_of_the_conduction_band_bottom_percent": {"Co 3d": 36, "Zr 4d": 34, "As 4p": 13, "Ir 5d": 8, "As 4s": 2, "the rest": 5}, "shares_of_the_highest_filled_state_percent": {"Zr 4d": 53, "Co 3d": 15, "As 4p": 14, "Ir 5d": 11, "the rest": 6}, "shares_of_the_lowest_empty_state_percent": {"Co 3d": 44, "Zr 4d": 33, "As 4p": 13, "Ir 5d": 7, "the rest": 2}}, "ground_state": {"method": "r²SCAN", "program": "our DFT code", "energy_above_hull_meV_per_atom": 25, "magnetic_order": "none"}, "run_times": {"this_property": ["Our DFT code, r²SCAN single point with density of states (24 atoms, 72 k-points, 416-point k-mesh for the density of states): 4.2 min on 16 vCPUs (AMD EPYC)."]}}